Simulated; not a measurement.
{"formula": "NaCdAs", "space_group": "Pnma", "property": "point defect", "of": {"defect": "Li on Cd's site"}, "method": {"name": "HSE06 supercell at one k-point, with the atoms held where r²SCAN left them after a search in PBEsol, and corrected for its size", "program": "VASP 6.6.1, with our DFT code for the band gap and the permittivities, and pydefect 0.10.1 for the correction", "known_error": "Only two deep acceptors' levels were checked, which were 0.06 and 0.13 eV deeper than measured; those tests had no host whose gap r²SCAN closes."}, "notes": ["Charges from +1 to −1 were calculated, in a supercell of 48 atoms whose images lie 11.1 Å apart. There, at one mean-value k-point, away from Γ, VASP relaxed eight defect structures with PBEsol, and then, with r²SCAN, the best at each charge that the defect held. A relaxation stops, often at its first step in the second functional, once it is predicted to gain under 4 meV more in the first or 8 meV in the second, and that gain is counted. One that runs out of steps may have up to 50 meV left. The size correction (after Kumagai and Oba) uses a static permittivity of 22, from our DFT code's perturbation theory with r²SCAN. That functional gives this crystal a direct gap of only 0.09 eV, so the permittivity is a rough one, from a coarse k-mesh that avoids the points of high symmetry.", "Only the nearest neighbours are listed, so longer bonds may be left out.", "A shallow level's depth isn't the hybrid's own, since the model takes its mass and permittivity from the study in r²SCAN."], "caution": "Some of these results are doubtful; see the notes after them.", "values": {"host_band_gap_eV": 0.23, "stable_charges": [0, -1], "transition_levels": [{"charges": "0/-1", "above_valence_band_eV": 0.02, "below_conduction_band_eV": 0.22, "kind": "shallow acceptor"}]}, "structure": {"cell": {"a": 7.549, "b": 4.461, "c": 8.071}, "sites": [["Na", "4c", 0.018, 0.25, 0.1741], ["Cd", "4c", 0.1507, 0.25, 0.5749], ["As", "4c", 0.2782, 0.25, 0.8912]], "relaxed_in": "r²SCAN", "starting_structure": "a measured one from the Crystallography Open Database"}, "ground_state": {"method": "r²SCAN", "program": "our DFT code", "energy_above_hull_meV_per_atom": 0, "magnetic_order": "none"}, "notes_on_the_results": {"notes": ["VASP then ran HSE06 on two of the defect's structures and on the perfect cell, with the atoms held. Those are the states that were stable in r²SCAN or might become so, and the hybrid hasn't tested any other charge. The valence-band top is the perfect cell's highest level, moved by r²SCAN's step from its k-point to the true top, and the gap of 0.2 eV is HSE06's by our DFT code.", "As the Fermi level rises through the gap, the defect's charge goes from 0 to −1. (0/−1) is shallow: no deeper state of its hole was found, and a hydrogen-like model with a calculated band mass of 0.67 free-electron masses binds it by roughly 0.019 eV. No positive state was found to be stable in the gap.", "Counting from the valence-band top, the study from r²SCAN's energies, in the same gap, has (0/−1) shallow, about 0.019 eV from the valence-band top by a hydrogen-like model.", "At a charge of −1, it has 4 As at 2.67 to 2.79 Å, 2 Na at 3.19 to 3.23 Å and 1 Cd at 3.21 Å, where Cd had 4 As at 2.73 to 2.82 Å, 2 Na at 3.27 Å and 1 Cd at 3.41 Å.", "In HSE06 some of the charge is in a band at a charge of 0, so that state is left out.", "These further numbers aren't settled. A state at a charge of 0 isn't counted, since some of the charge is in a band. If it is counted, then by HSE06's own states, at 0 and −1, (0/−1) lies 0.06 eV above the valence-band top. The energy of so spread a hole depends on the cell. At its one k-point, the perfect crystal's highest filled level lies 0.19 eV below the valence-band top, and the hole gains up to 0.12 eV by exchange with itself.", "The remaining notes are on the crystal's structure and ground state.", "Learned potentials relaxed some other structures of this formula and put them higher, and DFT didn't calculate them, so one may still be lower.", "In r²SCAN, a gap as narrow as this crystal's is often half the real one, or less."]}, "run_times": {"this_property": ["Our DFT code, r²SCAN single point (12 atoms, 45 k-points): 13 s on 4 vCPUs (AMD EPYC).", "Our DFT code, HSE06 single point (12 atoms, 54 k-points): 41 s on 16 vCPUs (AMD EPYC).", "Our DFT code, HSE06 single point with band energies, 2 runs (12 atoms, 54 k-points, bands at 4 k-points): 80 to 98 s each on 16 vCPUs (AMD EPYC).", "Our DFT code, r²SCAN single point with band energies (12 atoms, 72 k-points, bands at 4 k-points): 19 s on 4 vCPUs (Intel Xeon).", "Our DFT code, r²SCAN DFPT permittivity and Born charges with their ground state (12 atoms, 45 k-points): 3.4 min on 16 vCPUs (AMD EPYC).", "Our DFT code, r²SCAN DFPT Γ-point phonons with their ground state (12 atoms, 45 k-points): 11 min on 16 vCPUs (AMD EPYC).", "pydefect, finite-size charge corrections, 8 runs: 2 to 3 s each on 4 vCPUs, summing to 17 s.", "Its runs, timed or not, include those on the perfect crystal, and the semilocal search for the defect's structures."]}}